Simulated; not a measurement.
{"formula": "Zn3MnS4", "space_group": "P3m1", "property": "lattice thermal conductivity", "of": {"temperature_K": 300}, "method": {"name": "the phonons' Boltzmann equation with three-phonon, four-phonon and isotope scattering but none by spins, and wave-like tunnelling between branches, on forces from r²SCAN", "program": "The DFT code, phono3py 4.13 and FourPhonon 1.3, with our own scripts for the force constants", "known_error": "In our test of r²SCAN near 300 K on 44 crystals that are bonded in three dimensions, it lay typically 13% above single crystals' measured values and 50% above polycrystals', and one in ten was off by a factor of 2. None of those was a metal or a magnet, or held hydrogen."}, "notes": ["The conductivity is a mean over directions, for the perfect lattice as it is at 0 K, whether or not that survives to this temperature.", "The force constants were fitted to the forces in 44 randomly displaced supercells, with Born charges found by perturbation theory with PBEsol+U, on the crystal as relaxed in that, with a U of 3.9 eV on Mn.", "The strongest bonds set the cubic forces' share, which says little of a loosely held atom.", "The carriers' medians are weighted by the heat that each mode carries, and that of the free path needn't be the product of the other two. These medians follow whichever modes still carry the heat, so more scattering can raise them.", "Branches are counted from the lowest at each wavevector.", "The phonons' mesh has 1,445 wavevectors, and a listed mode's share of the heat is that of all its equivalent wavevectors together. The modes nearest Γ also stand for the longer waves that the mesh misses, so their shares, and those of the lowest frequencies, depend on the mesh. The four-phonon rates are sampled at random, so the lifetime and share of a mode that is scattered mostly that way can be far off.", "Tunnelling between branches is in the conductivity, and is left out of the shares of the heat and of the medians.", "The grains' walls are taken to scatter every phonon. The values by axis within one grain include tunnelling.", "The crystal is taken as perfectly ordered, and any mixing of its elements on one kind of site, as in a solid solution, would usually lower the conductivity, and greatly if their masses differ widely.", "An element's sites are numbered in the order in which the structure lists them.", "The heat capacity and the diffusivity too are the vibrations' alone.", "Wavevectors q are in the reciprocal axes of the conventional cell.", "The remaining notes are on the crystal's structure and ground state.", "r²SCAN can choose the wrong magnetic order, or give one to a crystal that really has none."], "caution": "The crystal's structure or ground state is in some doubt; see the notes after the results.", "structure": {"cell": {"a": 3.825, "c": 12.655}, "sites": [["Zn", "1a", 0, 0, 0], ["Zn", "1a", 0, 0, 0.4919], ["Zn", "1b", "1/3", "2/3", 0.2459], ["Mn", "1b", "1/3", "2/3", 0.745], ["S", "1a", 0, 0, 0.307], ["S", "1a", 0, 0, 0.8152], ["S", "1b", "1/3", "2/3", 0.0609], ["S", "1b", "1/3", "2/3", 0.5542]], "relaxed_in": "r²SCAN", "starting_structure": "a calculated one from the Materials Project"}, "values": {"conductivity_W_per_m_K": 21, "conductivity_by_axis_W_per_m_K": {"a": 23, "b": 23, "c": 19}, "isotopically_pure_conductivity_W_per_m_K": 22, "conductivity_in_100_nm_grains_W_per_m_K": 7.8, "conductivity_by_axis_within_one_100_nm_grain_W_per_m_K": {"a": 8.6, "b": 8.6, "c": 6.2}, "frequency_below_which_heat_is_carried_in_100_nm_grains_cm-1": {"50%": 70, "90%": 138}, "percent_of_heat_by_the_lowest_three_branches_in_100_nm_grains": 48, "lattice_thermal_diffusivity_mm2_per_s": 11, "isochoric_heat_capacity_MJ_per_m3_K": 1.87, "heat_carriers": {"median_free_path_nm": 250, "median_speed_km_per_s": 2.5, "median_lifetime_ps": 94, "percent_of_heat_capacity_that_carries_half_the_heat": 0.98}, "frequency_below_which_heat_is_carried_cm-1": {"50%": 50, "90%": 99}, "percent_of_heat_by_frequency_cm-1": {"0 to 20": 7, "20 to 40": 26, "40 to 60": 30, "60 to 80": 21, "80 to 100": 6, "100 to 120": 3, "120 to 140": 3, "over 140": 3}, "percent_of_heat_by_branch": {"1": 22, "2": 23, "3": 23, "4": 10, "5": 5, "6": 2, "7 to 24": 15}, "modes_that_carry_the_most_heat": [{"branch": 3, "at": "q = (1/17, 0, 0)", "equivalent_wavevectors": 6, "frequency_cm-1": 31, "speed_km_per_s": 5.2, "lifetime_ps": 220, "percent_of_heat": 5.5}, {"branch": 3, "at": "q = (1/17, 0, 1/5)", "equivalent_wavevectors": 6, "frequency_cm-1": 41, "speed_km_per_s": 5.0, "lifetime_ps": 190, "percent_of_heat": 3.8}, {"branch": 3, "at": "q = (0, 1/17, 1/5)", "equivalent_wavevectors": 6, "frequency_cm-1": 42, "speed_km_per_s": 5.0, "lifetime_ps": 170, "percent_of_heat": 3.4}, {"branch": 2, "at": "q = (1/17, 0, 0)", "equivalent_wavevectors": 6, "frequency_cm-1": 16, "speed_km_per_s": 2.6, "lifetime_ps": 420, "percent_of_heat": 2.7}, {"branch": 1, "at": "q = (1/17, 0, 0)", "equivalent_wavevectors": 6, "frequency_cm-1": 16, "speed_km_per_s": 2.6, "lifetime_ps": 370, "percent_of_heat": 2.4}, {"branch": 4, "at": "q = (1/17, 1/17, 1/5)", "equivalent_wavevectors": 12, "frequency_cm-1": 59, "speed_km_per_s": 4.2, "lifetime_ps": 77, "percent_of_heat": 1.8}, {"branch": 3, "at": "q = (1/17, 1/17, 0)", "equivalent_wavevectors": 6, "frequency_cm-1": 53, "speed_km_per_s": 4.7, "lifetime_ps": 110, "percent_of_heat": 1.6}, {"branch": 3, "at": "q = (0, 0, 1/5)", "equivalent_wavevectors": 2, "frequency_cm-1": 32, "speed_km_per_s": 5.9, "lifetime_ps": 150, "percent_of_heat": 1.6}], "heat_capacity_weighted_anharmonic_linewidth_percent_of_frequency": 1.7, "cubic_forces_at_classical_thermal_displacements_percent_of_harmonic": 21, "four_phonon_percent_of_heat_carrying_phonons_scattering": 23, "tunnelling_percent_of_conductivity": 1}, "ground_state": {"method": "r²SCAN", "program": "dft", "energy_above_hull_meV_per_atom": 10, "magnetic_order": "antiferromagnetic"}, "notes_on_the_results": {"notes": ["The forces are those of the antiferromagnetic state that was calculated, at 0 K. Its spins then have less symmetry than the crystal, so the fit averages the force constants over their domains, and misses the harmonic forces by 2.1%. Heat that the spins carry is left out, and so is their scattering of phonons. That scattering would lower the lattice's part, above all where the spins are disordered. In our test at 300 K, MnF₂, MnO and MnTe, and NiO and Fe₂O₃ with a U, came out at 0.7 to 1.4 times their measured conductivities, but Cr₂O₃ at 3.4 times.", "The conductivity would be 34% higher without four-phonon scattering, and unchanged in the relaxation-time approximation.", "Our own correction for the longest sound waves, which phono3py's mesh samples poorly, gives 11% of the conductivity.", "By the fitted force constants, the lowest optical mode at Γ is 52 cm⁻¹, moving the atoms mostly perpendicular to c, with 55% of its kinetic energy on Zn (32% on Zn2 and 18% on Zn1), 30% on S (13% on S4) and 15% on Mn; and the lowest mode of the waves that double the cell, at A, is 28 cm⁻¹, moving the atoms mostly perpendicular to c, with 66% of its kinetic energy on Zn (28% on Zn3 and 22% on Zn1) and 32% on S (13% on S1 and 11% on S3). Under 40 cm⁻¹ the fit can be off by tens of cm⁻¹, and can hide a weak instability. A mode can be low because its atoms are heavy, so these shares needn't show which atom is held most loosely.", "A separate calculation of its harmonic spectrum, by frozen waves, found no imaginary mode at its own wavevectors.", "The remaining notes are on the crystal's structure and ground state.", "A non-collinear magnetic order, of which none was calculated, is likely to be lower.", "In its magnetic order, a distortion shifts atoms by up to 0.03 Å, which is averaged out in the structure that is given.", "Without a U, the gap in r²SCAN of a compound with moments on an open d shell can be several times too narrow."]}, "run_times": {"this_property": ["Drawing of randomly displaced supercells: 2 s on 4 vCPUs (AMD EPYC).", "r²SCAN single point, 48 runs (spin-polarised): from 34 s (96 atoms, 3 k-points) to 2.6 min (160 atoms, 2×2×2 k-mesh) on 16 vCPUs, summing to 56 min.", "PBEsol+U single point, 2 runs (32 atoms, spin-polarised): 34 s (18 k-points) and 2.4 min (64 k-points) on 4 vCPUs (Intel Xeon).", "PBEsol+U relaxation (32 atoms, 18 k-points, spin-polarised, 5 steps): 57 s on 4 vCPUs (Intel Xeon Platinum 8488C).", "PBEsol+U single point with band energies, 2 runs (32 atoms, 64 k-points, spin-polarised): 36 s (bands at 5 k-points) and 44 s (bands at 44 k-points) on 16 vCPUs (AMD EPYC).", "PBEsol+U DFPT permittivity and Born charges with their ground state (32 atoms, 25 k-points, further k-points of its own for the field's response, spin-polarised): 3.2 min on 16 vCPUs (AMD EPYC).", "phono3py and FourPhonon, phonon Boltzmann transport with three-phonon scattering and randomly sampled four-phonon processes, after a fit of force constants to given forces (8 atoms, 1,445 three-phonon q-points): 5.2 min on 16 vCPUs (AMD EPYC).", "Together these used 18 vCPU-hours."]}}